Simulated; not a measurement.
{"material": "amorphous SiO₂/largely crystalline HfO₂ with an oxide layer of 50% Gd and 50% P", "family": "dipole layers between amorphous silica and largely crystalline hafnia", "design": {"dopant": "P", "codopant": "Gd", "share": 50}, "added_cations_1e14_per_cm2": {"Gd": 3.63, "P": 3.63}, "method": "Learned potentials made this structure. NEP89 quenched the two films, and PET-MAD relaxed them, and then, with every mass set to 25 u, melted the middle of the stack at 5000 K, held it at 3200 K for 4.5 ps, cooled it to 1400 K in 9 ps and then to 100 K, and relaxed it. r²SCAN in VASP at 420 eV (PAW, Γ point, dipole correction) then relaxed it for up to 12 steps, towards 0.12 eV/Å. Atoms tagged 0 stayed where the potentials put them, and those tagged 2 moved as one body. A threshold shift is the vacuum step of a blank, which is the same stack with a layer of HfO₂, less this stack's. The learned potential is poor for open 4f shells, so it melted Y in place of Gd, and only the DFT relaxation tells the two apart. There Gd is trivalent, with its 4f electrons held in the core, so their levels are left out of the gap. In trials with P alone, no chain of bonds joined the silica to the hafnia in 3 of 16 cells. The shift of such a cell is that of two separate faces with the oxide between them, and not of a bonded gate stack. Our DFT code has no PAW file of Eu, Gd or Yb with 4f in the core, so VASP calculated these cells. The undoped ones are our DFT code's.", "check_against_measurements": "This method missed its check: for six elements, differences between mean shifts were 0.32 V off, where 0.25 was allowed and predicting no change gives 0.44. That supports a large change's direction, and not its size. The other quantities are unchecked. Measured with Gd alone, in other stacks: about −0.35 V from a cap of unknown dose, though +0.11 V without the gate's silicon overlayer (Caraveo-Frescas et al., Applied Physics Letters, 2012). No measured shift was compared for P.", "limits": "There is no silicon channel, gate metal or fixed charge, and the layer was put at the interface by hand. The potentials have no explicit long-range electrostatics. PET-MAD's energies favour large dipoles more than r²SCAN's do, so it probably exaggerates differences between layers. The slab's free faces can set its gap. The melt's height is fixed by an assumed volume for each oxide, which the added thickness mostly repeats.", "note": "This is one small glass. Its step scatters from glass to glass by 0.6 to 1.2 V, depending on the layer, so only the mean of many is a prediction. A state's shares are of its weight inside VASP's PAW spheres, and another division would give other shares.", "zero_of_the_shifts": "The blank only adds HfO₂ to HfO₂, which should shift nothing, yet its vacuum step lies 0.26 ± 0.05 V from that of the stack with no layer, for an unknown cause. So the zero of these shifts is unsure by about that much, and those from the blank were mostly more negative than the measured ones.", "threshold_shift_of_all_cells_V": {"mean": -0.364, "standard_error": 0.089, "cells": 127, "mean_from_the_stack_with_no_layer": -0.092}, "r2SCAN": {"vacuum_step_hafnia_less_silica_eV": -0.845, "slab_gap_eV": 4.24, "highest_filled_state_shares": {"Si": 0.0, "O": 0.95, "Hf": 0.0, "Gd": 0.04, "P": 0.0}, "lowest_empty_state_shares": {"Si": 0.0, "O": 0.14, "Hf": 0.86, "Gd": 0.0, "P": 0.0}, "threshold_shift_V": -0.559, "largest_force_left_eV_per_angstrom": 0.125, "dopants": {"Gd": {"effective_coordination_number": 5.32, "oxygen_bond_angstrom": 2.291, "share_of_its_oxygens_on_Si": 0.19, "share_of_its_oxygens_on_Hf": 0.52}, "P": {"effective_coordination_number": 3.89, "oxygen_bond_angstrom": 1.53, "share_of_its_oxygens_on_Si": 0.07, "share_of_its_oxygens_on_Hf": 0.4}}, "Si_O_Si_bridges": 45, "oxygens_on_one_Si": 6, "O_O_bonds": 0}, "structure_from_the_learned_potentials": {"cell_angstrom": [10.5, 10.5, 30.0], "elements": "Si O Si O O Si Si O Si O O O O Si O Si O O O O Si O Si O O Si Si Si O O O O Si O O Si O O O Si O O O Si O Si O O O O O O O Si Si O O O O O O O Si Si Si O Si O O Si O O O Hf O O O Hf Hf O Hf O O O O O O O O O O Hf O O O Hf O O O Hf O O O O O Hf O O O Hf O Hf O Hf Hf O Hf O O O O O Hf Hf O Hf Hf O O O Hf O Hf Hf O O Hf O O O Hf O Hf Hf Gd O O O O P Gd O O O O O P O P O O O Gd O O O P Gd", "tags": "000011000110111111111010000111101010110101001101010011001110000000001100122111212212122122211111112122112221221221221211122211112212211221222111111111111111111111111111", "positions_angstrom": [[4.75, 7.036, 8.805], [2.42, 5.132, 6.059], [0.911, 1.338, 6.324], [9.968, 1.146, 5.555], [8.36, 0.643, 12.183], [7.258, 5.59, 9.464], [4.015, 5.354, 6.436], [6.361, 6.863, 9.015], [9.177, 10.267, 5.988], [1.915, 8.93, 9.662], [5.651, 0.876, 12.03], [8.077, 5.046, 8.157], [1.342, 5.259, 15.51], [4.224, 0.806, 11.253], [6.274, 4.6, 10.311], [0.588, 7.955, 12.635], [2.748, 4.264, 10.548], [1.766, 2.7, 15.12], [4.526, 0.968, 9.653], [1.845, 6.395, 9.086], [1.669, 4.828, 9.495], [4.184, 5.686, 8.045], [2.974, 8.506, 10.831], [8.884, 2.545, 8.27], [4.571, 6.675, 5.648], [6.017, 2.934, 6.411], [1.333, 4.062, 6.652], [7.092, 1.414, 11.525], [2.076, 7.805, 11.979], [6.673, 5.474, 12.942], [3.564, 9.86, 11.467], [9.097, 10.41, 7.628], [1.249, 4.001, 14.327], [2.568, 8.235, 5.668], [3.188, 1.942, 11.849], [8.727, 3.839, 7.296], [10.305, 9.264, 12.044], [7.078, 1.243, 9.901], [7.56, 3.459, 6.207], [9.87, 6.169, 10.737], [10.188, 4.301, 6.659], [7.236, 2.952, 12.096], [1.618, 2.688, 5.818], [0.97, 7.788, 9.02], [10.108, 7.481, 9.788], [9.93, 0.332, 11.683], [4.386, 8.223, 7.744], [0.395, 1.205, 12.598], [6.209, 0.022, 7.663], [9.882, 0.678, 10.071], [0.701, 8.116, 7.486], [10.209, 9.089, 5.467], [0.18, 4.857, 10.19], [3.212, 3.6, 11.942], [6.171, 10.5, 6.033], [0.667, 1.459, 7.923], [8.302, 5.934, 10.641], [4.749, 3.918, 12.26], [4.115, 7.504, 10.236], [5.818, 1.536, 5.572], [7.659, 10.104, 5.458], [1.819, 3.884, 8.174], [4.148, 8.184, 6.122], [5.887, 1.155, 8.773], [1.2, 8.951, 6.182], [4.926, 4.071, 6.019], [9.696, 1.158, 8.514], [5.078, 9.391, 5.532], [10.294, 6.6, 12.228], [6.269, 4.277, 11.914], [1.77, 10.483, 6.193], [5.759, 2.565, 7.982], [1.084, 7.778, 20.666], [4.236, 2.486, 24.118], [0.235, 9.49, 22.53], [6.909, 4.222, 20.74], [1.455, 3.052, 18.302], [5.625, 9.477, 20.386], [6.902, 7.736, 23.015], [1.934, 9.515, 18.883], [4.238, 5.985, 24.117], [3.092, 0.737, 24.54], [6.807, 8.977, 18.672], [5.535, 7.735, 24.488], [8.836, 6.366, 20.073], [0.238, 5.988, 22.529], [5.486, 9.489, 22.531], [6.242, 5.96, 18.65], [0.283, 4.236, 24.484], [8.012, 2.486, 22.726], [8.014, 5.987, 22.724], [0.378, 4.6, 17.392], [6.296, 7.697, 20.952], [6.686, 0.651, 20.889], [3.555, 6.71, 20.183], [5.215, 5.787, 20.441], [7.327, 1.829, 16.104], [1.486, 0.857, 20.951], [8.342, 4.237, 24.537], [0.199, 5.89, 20.463], [5.483, 2.488, 22.531], [3.094, 7.737, 24.539], [10.353, 0.661, 15.416], [3.532, 6.599, 17.169], [0.232, 2.485, 22.527], [9.487, 2.485, 24.114], [3.091, 4.237, 24.542], [2.36, 0.817, 16.768], [5.533, 4.236, 24.487], [9.49, 9.486, 24.118], [4.352, 0.835, 19.785], [9.487, 5.985, 24.115], [0.286, 0.738, 24.487], [7.991, 5.007, 19.032], [1.651, 4.237, 23.014], [2.764, 9.488, 22.727], [0.531, 1.472, 17.099], [5.486, 5.986, 22.53], [9.176, 5.693, 17.35], [9.881, 3.068, 16.604], [1.419, 4.288, 20.964], [8.344, 0.738, 24.542], [4.238, 9.487, 24.116], [6.901, 0.737, 23.016], [1.224, 5.893, 18.748], [0.495, 9.775, 20.229], [2.394, 7.099, 15.589], [4.357, 3.961, 20.279], [2.761, 2.488, 22.729], [2.765, 5.986, 22.728], [5.556, 2.448, 20.357], [5.534, 0.738, 24.489], [1.65, 0.736, 23.012], [2.506, 7.513, 18.757], [3.646, 9.062, 16.376], [8.013, 9.487, 22.734], [1.652, 7.737, 23.013], [10.468, 0.969, 18.98], [8.344, 7.734, 24.541], [0.285, 7.738, 24.486], [6.9, 4.237, 23.013], [9.787, 3.991, 19.456], [3.638, 0.028, 18.026], [0.713, 2.609, 20.12], [5.583, 7.46, 17.062], [8.24, 6.614, 14.536], [5.988, 6.028, 15.396], [3.883, 10.439, 14.26], [5.497, 0.695, 17.364], [4.373, 9.189, 14.952], [1.761, 0.76, 14.26], [6.637, 2.647, 18.476], [8.649, 8.959, 17.045], [2.328, 4.256, 13.124], [7.949, 0.599, 18.167], [7.578, 4.164, 14.834], [6.794, 1.49, 17.44], [1.128, 7.731, 16.904], [8.182, 9.548, 18.351], [3.748, 7.91, 14.292], [4.366, 8.76, 18.846], [10.256, 3.923, 13.835], [9.65, 7.465, 15.893], [9.129, 9.311, 19.515], [5.832, 8.983, 15.277], [0.765, 7.964, 14.256], [7.126, 5.561, 14.489], [8.93, 2.452, 14.613]]}, "structure_after_r2SCAN": {"cell_angstrom": [10.5, 10.5, 30.0], "elements": "Si O Si O O Si Si O Si O O O O Si O Si O O O O Si O Si O O Si Si Si O O O O Si O O Si O O O Si O O O Si O Si O O O O O O O Si Si O O O O O O O Si Si Si O Si O O Si O O O Hf O O O Hf Hf O Hf O O O O O O O O O O Hf O O O Hf O O O Hf O O O O O Hf O O O Hf O Hf O Hf Hf O Hf O O O O O Hf Hf O Hf Hf O O O Hf O Hf Hf O O Hf O O O Hf O Hf Hf Gd O O O O P Gd O O O O O P O P O O O Gd O O O P Gd", "tags": "000011000110111111111010000111101010110101001101010011001110000000001100122111212212122122211111112122112221221221221211122211112212211221222111111111111111111111111111", "positions_angstrom": [[4.75, 7.036, 8.805], [2.42, 5.132, 6.059], [0.911, 1.338, 6.324], [9.968, 1.146, 5.555], [8.303, 0.529, 12.148], [7.245, 5.577, 9.447], [4.015, 5.354, 6.436], [6.361, 6.863, 9.015], [9.177, 10.267, 5.988], [1.932, 8.936, 9.616], [5.612, 0.839, 11.994], [8.077, 5.046, 8.157], [1.297, 5.198, 15.415], [4.186, 0.775, 11.222], [6.272, 4.541, 10.239], [0.604, 7.958, 12.578], [2.732, 4.25, 10.532], [1.557, 2.614, 15.023], [4.513, 0.963, 9.63], [1.84, 6.392, 9.077], [1.655, 4.827, 9.492], [4.184, 5.686, 8.045], [2.971, 8.478, 10.79], [8.884, 2.545, 8.27], [4.571, 6.675, 5.648], [6.017, 2.934, 6.411], [1.333, 4.062, 6.652], [7.063, 1.34, 11.497], [2.051, 7.728, 11.876], [6.615, 5.411, 12.817], [3.54, 9.826, 11.427], [9.097, 10.41, 7.628], [1.175, 3.966, 14.221], [2.568, 8.235, 5.668], [3.112, 1.882, 11.798], [8.727, 3.839, 7.296], [10.421, 9.337, 12.025], [7.082, 1.198, 9.878], [7.56, 3.459, 6.207], [9.84, 6.171, 10.727], [10.188, 4.301, 6.659], [7.248, 2.882, 12.027], [1.618, 2.688, 5.818], [0.97, 7.788, 9.02], [10.103, 7.486, 9.783], [9.893, 0.357, 11.667], [4.386, 8.223, 7.744], [0.218, 1.34, 12.608], [6.209, 0.022, 7.663], [9.877, 0.691, 10.064], [0.701, 8.116, 7.486], [10.209, 9.089, 5.467], [0.165, 4.867, 10.184], [3.192, 3.538, 11.9], [6.171, 10.5, 6.033], [0.667, 1.459, 7.923], [8.277, 5.93, 10.625], [4.748, 3.774, 12.17], [4.12, 7.479, 10.229], [5.818, 1.536, 5.572], [7.659, 10.104, 5.458], [1.819, 3.884, 8.174], [4.148, 8.184, 6.122], [5.887, 1.155, 8.773], [1.2, 8.951, 6.182], [4.926, 4.071, 6.019], [9.696, 1.158, 8.514], [5.078, 9.391, 5.532], [10.238, 6.642, 12.211], [6.253, 4.187, 11.83], [1.77, 10.483, 6.193], [5.759, 2.565, 7.982], [1.002, 7.606, 20.41], [4.122, 2.314, 23.843], [0.121, 9.317, 22.255], [6.841, 4.05, 20.48], [1.372, 2.83, 18.115], [5.51, 9.309, 20.158], [6.787, 7.564, 22.74], [1.87, 9.39, 18.689], [4.124, 5.812, 23.842], [2.978, 0.564, 24.265], [6.699, 8.872, 18.497], [5.42, 7.562, 24.213], [8.773, 6.201, 19.806], [0.123, 5.816, 22.254], [5.372, 9.316, 22.256], [6.208, 5.805, 18.417], [0.168, 4.064, 24.21], [7.897, 2.314, 22.451], [7.9, 5.814, 22.45], [0.341, 4.371, 17.222], [6.213, 7.542, 20.699], [6.573, 0.486, 20.636], [3.509, 6.566, 19.976], [5.153, 5.613, 20.174], [7.214, 1.694, 15.801], [1.393, 0.678, 20.706], [8.228, 4.064, 24.262], [0.123, 5.722, 20.205], [5.369, 2.315, 22.256], [2.98, 7.565, 24.264], [10.25, 0.46, 15.278], [3.523, 6.489, 17.007], [0.118, 2.313, 22.252], [9.373, 2.313, 23.839], [2.977, 4.064, 24.267], [2.233, 0.625, 16.532], [5.419, 4.063, 24.212], [9.376, 9.313, 23.843], [4.266, 0.735, 19.483], [9.372, 5.813, 23.84], [0.171, 0.565, 24.212], [7.942, 4.843, 18.772], [1.536, 4.064, 22.739], [2.65, 9.315, 22.452], [0.4, 1.288, 16.937], [5.372, 5.813, 22.255], [9.149, 5.493, 17.135], [9.77, 2.877, 16.453], [1.325, 4.114, 20.708], [8.23, 0.566, 24.267], [4.124, 9.314, 23.841], [6.786, 0.564, 22.741], [1.158, 5.736, 18.498], [0.402, 9.607, 19.982], [2.419, 7.019, 15.455], [4.305, 3.808, 20.002], [2.647, 2.315, 22.454], [2.65, 5.813, 22.453], [5.484, 2.293, 20.076], [5.42, 0.566, 24.214], [1.536, 0.563, 22.738], [2.44, 7.371, 18.572], [3.669, 8.925, 16.149], [7.898, 9.314, 22.459], [1.538, 7.564, 22.738], [10.331, 0.814, 18.81], [8.229, 7.561, 24.266], [0.17, 7.565, 24.211], [6.786, 4.064, 22.738], [9.723, 3.83, 19.216], [3.557, -0.123, 17.782], [0.598, 2.425, 19.934], [5.598, 7.385, 16.86], [8.165, 6.542, 14.378], [5.931, 5.899, 15.239], [3.84, 10.321, 14.072], [5.414, 0.505, 17.073], [4.372, 9.065, 14.709], [1.697, 0.613, 14.168], [6.562, 2.426, 18.207], [8.375, 8.639, 16.784], [2.348, 4.189, 13.106], [7.889, 0.394, 17.789], [7.557, 4.082, 14.667], [6.703, 1.312, 17.128], [1.167, 7.68, 16.76], [8.067, 9.362, 18.071], [3.736, 7.785, 14.078], [4.261, 8.645, 18.638], [10.195, 4.001, 13.691], [9.662, 7.261, 15.732], [9.093, 9.119, 19.153], [5.832, 8.889, 14.987], [0.822, 7.965, 14.178], [7.085, 5.469, 14.35], [8.93, 2.348, 14.378]]}, "run_times": ["melt and quench of 2 cells with the learned potential PET-MAD, 64 runs (168 atoms): 2,026 to 5,715 s each on 4 vCPUs (AMD EPYC, Intel Xeon).", "r²SCAN relaxation in VASP, 127 runs (168 atoms): 1,042 to 12,945 s each on 16 vCPUs (AMD EPYC, Intel Xeon).", "HSE06 single point in VASP, 4 runs (168 atoms): 2,112 to 3,821 s each on 16 vCPUs (AMD EPYC)."]}